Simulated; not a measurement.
{"formula": "AgAlBrCl3", "space_group": "P1", "property": "spin–orbit splittings at the band edges", "method": {"name": "r²SCAN with spin–orbit coupling", "program": "dft", "known_error": "In our tests on 11 semiconductors with no atom heavier than tellurium, r²SCAN's split-off energies were typically 5% under the measured ones (in Carrier and Wei, arXiv:cond-mat/0403409), while its gaps are usually too narrow, and its spin splittings have had only one test against measurement (Sakano et al., arXiv:1205.3005)."}, "notes": ["The bands, and so the gap, were made self-consistent with spin–orbit coupling, with no atom moved.", "Coordinates of k are in the reciprocal axes of the conventional cell.", "The remaining notes are on the crystal's structure and ground state.", "r²SCAN+rVV10 puts Cu's and Ag's filled d levels too high, so such a compound's gap is typically 1 to 2 eV too narrow, and can close."], "values": {"r²SCAN_gap_without_the_coupling_eV": 3.96, "r²SCAN_gap_with_the_coupling_eV": 3.93, "valence_top_at": "near k = (0.48, 0.52, −0.5)", "conduction_bottom_at": "Γ", "valence_spin_splitting_meV": 7, "valence_spin_splitting_coefficient_α_eV_Å": 0.11, "conduction_spin_splitting_meV": 0, "conduction_spin_splitting_coefficient_α_eV_Å": "under 0.05"}, "structure": {"cell": {"a": 5.624, "b": 5.647, "c": 6.456, "alpha": 113.77, "beta": 113.99, "gamma": 92.61}, "sites": [["Ag", "1a", 0, 0, 0], ["Al", "1a", 0.2494, 0.7534, 0.4916], ["Br", "1a", 0.8549, 0.419, 0.2493], ["Cl", "1a", 0.1664, 0.1063, 0.7184], ["Cl", "1a", 0.3815, 0.8403, 0.2543], ["Cl", "1a", 0.5559, 0.6227, 0.7196]], "relaxed_in": "r²SCAN+rVV10", "starting_structure": "a calculated one from the Open Quantum Materials Database"}, "ground_state": {"method": "r²SCAN+rVV10", "program": "dft", "energy_above_hull_meV_per_atom": 49, "magnetic_order": "none"}, "notes_on_the_results": {"notes": ["Without the coupling, neither edge is a threefold level that lies clear of the other bands, so no split-off energy is given.", "Spins at the valence edge: the band's two branches lie 7.2 meV apart. The edge lies 0.032 Å⁻¹ from the zone-boundary point k = (0.5, 0.5, −0.5), where time reversal makes them meet, and 1.6 meV higher than the band there. Near that point they part by 2αk, with a linear coefficient α of 0.11 eV Å roughly along [1 −1 0], 0.06 roughly along [2 2 3], and next to nothing at right angles to both. The spins turn the opposite way to k as k goes round the point, in Dresselhaus's pattern. Their component along any one axis makes up at most 79% of their squared length, with each direction of k weighted by its splitting squared. Rashba's pattern makes up 3% of the spins' squared length, with the same weights.", "Spins at the conduction edge: the band's two branches lie within 1 meV of each other. Near Γ they have no splitting that is linear in k, or one with a coefficient under 0.05 eV Å. The fit gives about 0.049, which is too small to be resolved here."]}, "run_times": {"this_property": ["r²SCAN single point, 2 runs (6 atoms): 8 s (4×4×4 k-mesh) and 38 s (294 k-points) on 4 vCPUs (Intel Xeon).", "r²SCAN single point with band energies (6 atoms, 4×4×4 k-mesh, bands at 246 k-points): 10 s on 16 vCPUs (Intel Xeon).", "r²SCAN single point with band energies (6 atoms, 4×4×4 k-mesh, bands at 29 k-points): 13 s on 4 vCPUs (Intel Xeon).", "r²SCAN+SOC single point with band energies (6 atoms, 4×4×4 k-mesh, with a search for the band edges over many further k-points): 46 s on 16 vCPUs (Intel Xeon).", "Together these used 19 vCPU-minutes."]}}